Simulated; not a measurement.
{"formula": "Y2ZrPt9", "space_group": "P4/mmm", "property": "relaxed structure and formation energy", "method": {"name": "r²SCAN", "program": "our DFT code", "known_error": "On alloys and other crystals with few anions or none in our tests, it missed measured formation enthalpies by 0.05 eV per atom and volumes by 1.5% on average. Its competing phases and elements may have used any of our builds. Put on one zero, their energies agreed within 0.13 meV per atom in nine of ten, but about one magnetic run in fifty ended in another state."}, "notes": ["A learned potential took the relaxation's first steps, and DFT finished it. No distortion of lower symmetry was looked for, except any that an order of spins or orbitals brings, so the crystal may be unstable against one.", "The values with spin–orbit coupling rest on a further run, with no atom moved. All the others leave it out. In our tests on six compounds, our DFT code and VASP differed by 0.01 eV per atom on average in the coupling's effect on the formation energy.", "The hull is built from a list of measured and predicted phases of these elements, in the same method. Most of those were relaxed by a learned potential and then loosely by DFT, which in a few left the potential's cell as it was.", "In our tests the cohesive energies of 22 transition metals missed by 0.4 eV per atom on average, and a compound carries its elements' errors in proportion.", "The states at the Fermi level are averaged over about 0.1 eV.", "A label such as Pt1 counts that element's sites, in the structure's order.", "The formation energy is relative to hcp Y (ferromagnetic in r²SCAN, unlike the real metal; the moments lower that metal by about 40 meV per Y atom), ω-Zr (lower in r²SCAN than its usual form) and fcc Pt.", "Our list of phases has no other structure of this formula, so none was compared."], "values": {"formation_energy_eV_per_atom": -1.088, "energy_above_hull_meV_per_atom": 0, "cohesive_energy_eV_per_atom": 6.51, "band_gap_eV": 0.0, "states_at_fermi_level_per_eV_per_atom": 0.52, "unenhanced_sommerfeld_coefficient_mJ_per_K2_per_mol_of_atoms": 1.22, "density_g_per_cm3": 16.6, "volume_Å3_per_atom": 16.88, "magnetic_order": "none", "formation_energy_with_spin_orbit_eV_per_atom": -1.047, "band_gap_with_spin_orbit_eV": 0.0, "states_at_fermi_level_with_spin_orbit_per_eV_per_atom": 0.6, "dimensions_of_bonding": 3, "is_polar": false, "nearest_neighbours_Å": {"Pt–Pt": 2.82, "Zr–Pt": 2.82, "Y–Pt": 2.88}, "neighbours": {"Y": "12 Pt (4 at 2.88, 4 at 2.89 and 4 at 2.93 Å) [cuboctahedron]", "Zr": "12 Pt (8 at 2.82 and 4 at 2.88 Å) [cuboctahedron]", "Pt1": "8 Pt at 2.82 Å and 4 Zr at 2.88 Å [cuboctahedron]", "Pt2": "8 Pt (4 at 2.88 and 4 at 2.91 Å) and 4 Y at 2.89 Å [cuboctahedron]", "Pt3": "4 Y at 2.88 Å and 8 Pt at 2.91 Å [cuboctahedron]", "Pt4": "2 Zr at 2.82 Å, 8 Pt (2 at 2.82, 4 at 2.88 and 2 at 2.91 Å) and 2 Y at 2.93 Å [cuboctahedron]"}, "lowest_mixture_of_other_formulas": [{"formula": "Y3ZrPt12", "space_group": "P4/mmm", "share_of_atoms": 0.667, "formation_energy_eV_per_atom": -1.08, "structure_is_from": "Alexandria"}, {"formula": "YZrPt6", "space_group": "P4/mmm", "share_of_atoms": 0.333, "formation_energy_eV_per_atom": -1.106, "structure_is_from": "Alexandria"}], "energy_above_that_mixture_meV_per_atom": 0}, "structure": {"cell": {"a": 4.071, "c": 12.217}, "sites": [["Y", "2g", 0, 0, 0.3325], ["Zr", "1a", 0, 0, 0], ["Pt", "1c", 0.5, 0.5, 0], ["Pt", "2e", 0, 0.5, 0.5], ["Pt", "2h", 0.5, 0.5, 0.3296], ["Pt", "4i", 0, 0.5, 0.1595]], "relaxed_in": "r²SCAN", "before_relaxation": {"source": "a calculated one from the Alexandria database", "space_group": "P4/mmm", "cell": {"a": 4.101, "c": 12.311}, "sites": [["Y", "2g", 0, 0, 0.3329], ["Zr", "1a", 0, 0, 0], ["Pt", "1c", 0.5, 0.5, 0], ["Pt", "2e", 0, 0.5, 0.5], ["Pt", "2h", 0.5, 0.5, 0.33], ["Pt", "4i", 0, 0.5, 0.1599]]}}, "notes_on_the_results": {"notes": ["The relaxed crystal is itself among the listed phases, one from Alexandria.", "No lower state came from starting with parallel spins."]}, "run_times": {"relaxation_and_ground_state": ["The learned potential PET-MAD, first guess at the structure, which DFT may not use (12 atoms): 11 s on 4 vCPUs (AMD EPYC).", "Our DFT code, r²SCAN single point, 5 runs (12 atoms): from 6 s (144 k-points, light settings) to 16 s (144 k-points, spin-polarised, light settings) on 4 vCPUs (AMD EPYC), summing to 56 s.", "Our DFT code, r²SCAN relaxation (12 atoms, 243 k-points, 5 steps): 11 s on 16 vCPUs (AMD EPYC).", "Our DFT code, r²SCAN single point with band energies (12 atoms, 256 k-points, bands at 130 k-points): 12 s on 16 vCPUs (AMD EPYC).", "Our DFT code, r²SCAN single point with density of states (12 atoms, 147 k-points, 1,176-point k-mesh for the density of states): 12 s on 16 vCPUs (AMD EPYC).", "Our DFT code, r²SCAN+SOC single point with density of states (12 atoms, 147 k-points, 1,176-point k-mesh for the density of states): 36 s on 16 vCPUs (AMD EPYC).", "Together these used 23 vCPU-minutes."]}}